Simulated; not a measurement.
{"formula": "La2Zn2Si", "space_group": "C2/m", "property": "electric field gradients and quadrupole couplings", "method": {"name": "r²SCAN", "program": "dft", "known_error": "In our tests on 74 crystals, 83 quadrupole couplings of various elements lay typically 10% from the measured ones, and within 25% four times in five, though small ones can be far off."}, "notes": ["The gradients are for atoms at rest. Vzz is the tensor's principal value of largest size. A coupling is the size of eQVzz/h, for the isotope's tabulated quadrupole moment Q (Stone, IAEA, INDC(NDS)-0833, 2021). A site's number counts its element's sites in the structure's order."], "caution": "Some of these results are doubtful; see the notes after them.", "structure": {"cell": {"a": 11.547, "b": 4.186, "c": 11.253, "beta": 115.54}, "sites": [["La", "4i", 0.1099, 0, 0.3969], ["La", "4i", 0.2915, 0, 0.8588], ["Zn", "4i", 0.0377, 0, 0.9144], ["Zn", "4i", 0.3852, 0, 0.3813], ["Si", "4i", 0.4337, 0, 0.1837]], "relaxed_in": "r²SCAN", "starting_structure": "a calculated one from the Alexandria database"}, "values": {"sites": {"La1": {"Vzz_1e21_V_per_m2": 6.68, "asymmetry": 0.24, "Vzz_axis": "at 70° to its shortest bond (to Zn)", "isotope": "139La", "quadrupole_coupling_size_MHz": 33.3, "highest_NQR_line_MHz": 7.09}, "La2": {"Vzz_1e21_V_per_m2": 3.48, "asymmetry": 0.53, "Vzz_axis": "at 85° to its shortest bond (to Si)", "isotope": "139La", "quadrupole_coupling_size_MHz": 17.3, "highest_NQR_line_MHz": 3.6}, "Zn1": {"Vzz_1e21_V_per_m2": 4.48, "asymmetry": 0.5, "isotope": "67Zn", "quadrupole_coupling_size_MHz": 13.2, "highest_NQR_line_MHz": 3.79}, "Zn2": {"Vzz_1e21_V_per_m2": 4.87, "asymmetry": 0.8, "isotope": "67Zn", "quadrupole_coupling_size_MHz": 14.4, "highest_NQR_line_MHz": 3.92}, "Si": {"Vzz_1e21_V_per_m2": 1.19, "asymmetry": 0.96}}}, "ground_state": {"method": "r²SCAN", "program": "dft", "energy_above_hull_meV_per_atom": 46, "magnetic_order": "none"}, "notes_on_the_results": {"notes": ["At Zn1, Zn2 and Si, a coarser mesh of k-points may change the gradient by up to a quarter, or by 0.04 × 10²¹ V/m² where it is small.", "Where the asymmetry is near 1, Vzz's sign and axis say little."]}, "run_times": {"this_property": ["r²SCAN single point with electric field gradients, 2 runs (10 atoms): 29 s (972 k-points) and 42 s (1,680 k-points) on 16 vCPUs (AMD EPYC)."]}}